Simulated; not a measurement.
{"formula": "Ca8PdSn2", "space_group": "C2/m", "property": "plasma frequency and Fermi velocity", "method": {"name": "r²SCAN", "program": "The DFT code and BoltzTraP2 26.3.1", "known_error": "In our tests on 28 metals, its plasma frequencies missed the measured ones by 13% in the median and were mostly too high, most of all in the magnets Fe and FeSn, at 1.7 and 2.6 times the measured."}, "notes": ["BoltzTraP2 interpolated the bands from 1352 irreducible k-points. The sums over the Fermi surface are at 300 K, without spin–orbit coupling. The plasma frequency is Drude's, unscreened. All electrons are taken to have one mean free path λ, which isn't calculated. Correlations that make electrons heavier are left out."], "structure": {"cell": {"a": 18.882, "b": 5.333, "c": 7.243, "beta": 109.12}, "sites": [["Ca", "4i", 0.0959, 0, 0.4204], ["Ca", "4i", 0.1496, 0, 0.942], ["Ca", "4i", 0.2953, 0, 0.7175], ["Ca", "4i", 0.4781, 0, 0.208], ["Pd", "2a", 0, 0, 0], ["Sn", "4i", 0.3158, 0, 0.2953]], "relaxed_in": "r²SCAN", "starting_structure": "a calculated one from the Alexandria database"}, "values": {"plasma_frequency_eV": 1.9, "rms_fermi_velocity_1e5_m_per_s": 3.57, "resistivity_times_mean_free_path_1e-16_ohm_m2": 51.8, "lowest_plasma_frequency_eV": 1.41, "highest_plasma_frequency_eV": 2.24, "resistivity_times_mean_free_path_along_best_axis_1e-16_ohm_m2": 35.6, "resistivity_times_mean_free_path_along_worst_axis_1e-16_ohm_m2": 84.2}, "ground_state": {"method": "r²SCAN", "program": "dft", "energy_above_hull_meV_per_atom": 57, "magnetic_order": "none"}, "notes_on_the_results": {"notes": ["The plasma frequency is 2.24 eV along c, 1.96 along b and 1.41 normal to the bc plane, with a root mean square of 1.90. On their own k-mesh, these sums have 0.34 states per eV and atom at the Fermi level.", "The resistivity times λ is 35.6 × 10⁻¹⁶ Ω m² along c, 55.7 along b and 84.2 normal to the bc plane, with a harmonic mean of 51.8."]}, "run_times": {"this_property": ["r²SCAN single point with band energies, 7 runs (11 atoms, 144 k-points): from 11 s (bands at 70 k-points) to 69 s (bands at 1,352 k-points) on 16 vCPUs (AMD EPYC), summing to 3.4 min.", "BoltzTraP2, band interpolation and Boltzmann transport, 4 runs (11 atoms, 6 bands): from 2 s (70 irreducible k-points) to 7 s (1,352 irreducible k-points) on 4 vCPUs (Intel Xeon), summing to 14 s.", "Together these used 55 vCPU-minutes."]}}